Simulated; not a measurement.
{"formula": "Nb5Ir4Ga", "space_group": "P4/mmm", "property": "relaxed structure and formation energy", "method": {"name": "r²SCAN", "program": "dft", "known_error": "On alloys and other crystals with few anions or none in our tests, it missed measured formation enthalpies by 0.05 eV per atom and volumes by 1.5% on average. Its competing phases and elements may have used any of our builds. Put on one zero, their energies agreed within 0.13 meV per atom in nine of ten, but about one magnetic run in fifty ended in another state."}, "notes": ["A learned potential took the relaxation's first steps, and DFT finished it. No distortion of lower symmetry was looked for, except any that an order of spins or orbitals brings, so the crystal may be unstable against one.", "The values with spin–orbit coupling rest on a further run, with no atom moved. All the others leave it out.", "The hull is built from a list of measured and predicted phases of these elements, in the same method. Most of those were relaxed by a learned potential and then loosely by DFT, which in a few left the potential's cell as it was.", "In our tests the cohesive energies of 22 transition metals missed by 0.4 eV per atom on average, and a compound carries its elements' errors in proportion.", "The states at the Fermi level are averaged over about 0.1 eV.", "A label such as Nb1 counts that element's sites, in the structure's order.", "The formation energy is relative to bcc Nb, fcc Ir and α-Ga.", "Our list of phases has no other structure of this formula, so none was compared."], "values": {"formation_energy_eV_per_atom": -0.544, "energy_above_hull_meV_per_atom": 39, "cohesive_energy_eV_per_atom": 6.89, "band_gap_eV": 0.0, "states_at_fermi_level_per_eV_per_atom": 0.77, "unenhanced_sommerfeld_coefficient_mJ_per_K2_per_mol_of_atoms": 1.8, "density_g_per_cm3": 13.57, "volume_Å3_per_atom": 15.95, "magnetic_order": "none", "formation_energy_with_spin_orbit_eV_per_atom": -0.542, "band_gap_with_spin_orbit_eV": 0.0, "states_at_fermi_level_with_spin_orbit_per_eV_per_atom": 0.77, "dimensions_of_bonding": 3, "is_polar": false, "nearest_neighbours_Å": {"Nb–Ir": 2.77, "Ga–Ga": 2.86}, "neighbours": {"Nb1": "8 Ir at 2.79 Å and 4 Nb at 2.86 Å [cuboctahedron]", "Nb2": "8 Ir at 2.81 Å and 4 Nb at 2.86 Å [cuboctahedron]", "Nb3": "4 Ir at 2.77 Å, 4 Nb at 2.86 Å and 4 Ga at 2.87 Å [cuboctahedron]", "Ir1": "8 Nb (4 at 2.79 and 4 at 2.81 Å) and 4 Ir at 2.86 Å [cuboctahedron]", "Ir2": "8 Nb (4 at 2.77 and 4 at 2.81 Å) and 4 Ir at 2.86 Å [cuboctahedron]", "Ga": "4 Ga at 2.86 Å and 8 Nb at 2.87 Å [cuboctahedron]"}, "shortest_distances_of_other_pairs_Å": {"Ir–Ga": 3.93}, "lowest_mixture_of_other_formulas": [{"formula": "NbIr", "space_group": "Cmcm", "share_of_atoms": 0.5, "formation_energy_eV_per_atom": -0.59}, {"formula": "NbIrGa", "space_group": "P-62m", "share_of_atoms": 0.3, "formation_energy_eV_per_atom": -0.635, "structure_is_from": "OQMD"}, {"formula": "Nb3Ir", "space_group": "Pm-3n", "share_of_atoms": 0.2, "formation_energy_eV_per_atom": -0.487, "structure_is_from": "the Materials Project"}], "energy_above_that_mixture_meV_per_atom": 39}, "structure": {"cell": {"a": 2.861, "c": 19.489}, "sites": [["Nb", "1a", 0, 0, 0], ["Nb", "2g", 0, 0, 0.1985], ["Nb", "2g", 0, 0, 0.3956], ["Ir", "2h", 0.5, 0.5, 0.0986], ["Ir", "2h", 0.5, 0.5, 0.2983], ["Ga", "1d", 0.5, 0.5, 0.5]], "relaxed_in": "r²SCAN", "before_relaxation": {"source": "a calculated one from the Alexandria database", "space_group": "P4/mmm", "cell": {"a": 2.874, "c": 19.736}, "sites": [["Nb", "1a", 0, 0, 0], ["Nb", "2g", 0, 0, 0.1984], ["Nb", "2g", 0, 0, 0.3954], ["Ir", "2h", 0.5, 0.5, 0.0985], ["Ir", "2h", 0.5, 0.5, 0.2986], ["Ga", "1d", 0.5, 0.5, 0.5]]}}, "notes_on_the_results": {"notes": ["No lower state came from starting with parallel or opposed spins. The first, coarse run had moments, which died in the relaxation."]}, "run_times": {"relaxation_and_ground_state": ["The learned potential PET-MAD, first guess at the structure, which DFT may not use (10 atoms): 14 s on 4 vCPUs (AMD EPYC).", "r²SCAN single point, 12 runs: from 10 s (10 atoms, 196 k-points, light settings) to 41 s (10 atoms, 196 k-points, spin-polarised, light settings) on 4 vCPUs (Intel Xeon), summing to 4.2 min.", "r²SCAN single point (20 atoms, 121 k-points, spin-polarised, light settings): 14 s on 16 vCPUs (Intel Xeon).", "r²SCAN relaxation, 3 runs (10 atoms): from 13 s to 27 s (both of those: 242 k-points, spin-polarised, 5 steps) on 16 vCPUs (Intel Xeon), summing to 57 s.", "r²SCAN single point with band energies (10 atoms, 288 k-points, bands at 155 k-points): 16 s on 16 vCPUs (Intel Xeon).", "r²SCAN single point with density of states (10 atoms, 100 k-points, 800-point k-mesh for the density of states): 30 s on 4 vCPUs (Intel Xeon).", "r²SCAN+SOC single point with density of states (10 atoms, 100 k-points, 800-point k-mesh for the density of states): 17 s on 16 vCPUs (Intel Xeon).", "Together these used 47 vCPU-minutes."]}}